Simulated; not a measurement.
{"formula": "Sr2YReO6", "space_group": "P2_1/c", "property": "altermagnetism and spin splitting", "method": {"name": "r²SCAN", "program": "dft", "known_error": "Its classing of a given order agreed with a second analysis for all 137 antiferromagnets in our tests, so it is as sure as the calculated order and structure."}, "notes": ["These values belong to the calculated collinear order, which may well not be the real one, and another order would have others.", "In the calculated order, spins are opposed in half of the Re–Re pairs at 5.80 Å and in all at 5.82 Å. The real crystal's pattern can be another.", "The values leave out spin–orbit coupling.", "The remaining notes are on the crystal's structure and ground state.", "With spin–orbit coupling a gap in r²SCAN is usually too narrow, so it needn't be nearer the real one than the gap without.", "The magnetic orders were compared without spin–orbit coupling, which is strong on Re, and can change which is lowest.", "r²SCAN can choose the wrong magnetic order, or give one to a crystal that really has none."], "caution": "The crystal's structure or ground state is in some doubt; see the notes after the results.", "values": {"is_altermagnet": false, "largest_spin_moment_within_a_sphere_μB": 0.87, "best_other_order_less_best_altermagnet_meV_per_magnetic_atom": null}, "structure": {"cell": {"a": 5.816, "b": 5.845, "c": 10, "beta": 125.46}, "sites": [["Sr", "4e", 0.2601, 0.032, 0.7499], ["Y", "2a", 0, 0, 0], ["Re", "2d", 0.5, 0, 0.5], ["O", "4e", 0.1928, 0.0161, 0.2682], ["O", "4e", 0.272, 0.7074, 0.0414], ["O", "4e", 0.3414, 0.236, 0.0408]], "relaxed_in": "r²SCAN", "starting_structure": "a calculated one from the Alexandria database"}, "ground_state": {"method": "r²SCAN", "program": "dft", "energy_above_hull_meV_per_atom": 18, "magnetic_order": "antiferromagnetic"}, "notes_on_the_results": {"notes": ["It isn't an altermagnet, since a translation takes one spin's atoms to the other's, which makes the two spins' bands the same at every k-point.", "The remaining notes are on the crystal's structure and ground state.", "The ground state's band edges weren't searched for again with spin–orbit coupling, so its gap with that may be too wide.", "Without a U, the gap in r²SCAN of a compound with moments on an open d shell can be several times too narrow."]}}